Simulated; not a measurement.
{"formula": "Ca4Bi2S", "space_group": "I4/mmm", "property": "spin–orbit splittings at the band edges", "method": {"name": "r²SCAN with spin–orbit coupling", "program": "dft", "known_error": "In our tests on 11 semiconductors with no atom heavier than tellurium, r²SCAN's split-off energies were typically 5% under the measured ones (in Carrier and Wei, arXiv:cond-mat/0403409), while its gaps are usually too narrow, and its spin splittings have had only one test against measurement (Sakano et al., arXiv:1205.3005)."}, "notes": ["The bands, and so the gap, were made self-consistent with spin–orbit coupling, with no atom moved.", "The crystal has an inversion, which with time reversal keeps every level twofold, so no band's spins are split.", "Coordinates of k are in the reciprocal axes of the conventional cell.", "The remaining notes are on the crystal's structure and ground state.", "Without spin–orbit coupling, the gap in r²SCAN+rVV10 of a compound of Pb, Bi or Po can be far wider than the real one, as it is in PbTe and Bi₂Te₃.", "With spin–orbit coupling a gap in r²SCAN+rVV10 is usually too narrow, so it needn't be nearer the real one than the gap without."], "caution": "Some of these results are doubtful; see the notes after them.", "values": {"r²SCAN_gap_without_the_coupling_eV": 1.08, "r²SCAN_gap_with_the_coupling_eV": 0.64, "valence_top_at": "Γ", "conduction_bottom_at": "zone-boundary point k = (0, 0, 1)", "valence_spin_splitting_meV": 0, "valence_spin_splitting_coefficient_α_eV_Å": 0, "conduction_spin_splitting_meV": 0, "conduction_spin_splitting_coefficient_α_eV_Å": 0}, "structure": {"cell": {"a": 5.158, "c": 16.566}, "sites": [["Ca", "4c", 0, 0.5, 0], ["Ca", "4e", 0, 0, 0.1738], ["Bi", "4e", 0, 0, 0.3641], ["S", "2a", 0, 0, 0]], "relaxed_in": "r²SCAN+rVV10", "starting_structure": "a calculated one from the Alexandria database"}, "ground_state": {"method": "r²SCAN+rVV10", "program": "dft", "energy_above_hull_meV_per_atom": 64, "magnetic_order": "none"}, "notes_on_the_results": {"notes": ["In so narrow a gap the coupling may have inverted the bands, which this calculation doesn't check.", "Without the coupling, the valence edge at Γ has three levels within 211 meV. With it, the second pair of levels there lies 173 meV lower than the first, and the third 1.21 eV lower. The closest fit to one threefold level has a split-off energy of 1.11 eV. That doesn't count as a value, since without the coupling another level lies 997 meV lower, and the coupling here may be strong enough to mingle the two.", "Without the coupling, the conduction edge at the zone-boundary point k = (0, 0, 1) has three levels within 185 meV. With it, the second pair of levels there lies 105 meV higher than the first, and the third 192 meV higher. The closest fit to one threefold level has a split-off energy of 60 meV, with the reverse of the coupling's sign in p orbitals. That doesn't count as a value, since unrelated levels can fit an energy so far under their spread by chance."]}, "run_times": {"this_property": ["r²SCAN single point, 2 runs (7 atoms): 7 s (75 k-points) and 11 s (200 k-points) on 4 vCPUs (AMD EPYC).", "r²SCAN single point with band energies, 2 runs (7 atoms, 75 k-points): 11 s (bands at 12 k-points) and 12 s (bands at 49 k-points) on 4 vCPUs (AMD EPYC).", "r²SCAN+SOC single point with band energies (7 atoms, 75 k-points, with a search for the band edges over many further k-points): 17 s on 16 vCPUs (Intel Xeon).", "Together these used 7.3 vCPU-minutes."]}}